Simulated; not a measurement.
{"formula": "RbAuF2", "space_group": "P6_3/mmc", "property": "relaxed structure and formation energy", "method": {"name": "r²SCAN", "program": "our DFT code", "known_error": "On oxides and halides in our tests, it missed measured formation enthalpies by 0.07 eV per atom and volumes by 1% on average. Its competing phases and elements may have used any of our builds. Put on one zero, their energies agreed within 0.13 meV per atom in nine of ten, but about one magnetic run in fifty ended in another state."}, "notes": ["A learned potential took the relaxation's first steps, and DFT finished it. No distortion of lower symmetry was looked for, except any that an order of spins or orbitals brings, so the crystal may be unstable against one.", "The values with spin–orbit coupling rest on a further run, with no atom moved. All the others leave it out. In our tests on six compounds, our DFT code and VASP differed by 0.01 eV per atom on average in the coupling's effect on the formation energy.", "The hull is built from a list of measured and predicted phases of these elements, in the same method. Most of those were relaxed by a learned potential and then loosely by DFT, which in a few left the potential's cell as it was.", "In our tests the cohesive energies of 22 transition metals missed by 0.4 eV per atom on average, and a compound carries its elements' errors in proportion.", "The formation energy is relative to bcc Rb, fcc Au and F₂ molecules.", "Our list of phases has no other structure of this formula, so none was compared.", "In our tests on compounds of Rh, Ir, Pd, Pt or Au with oxygen or a halogen, the gap in r²SCAN was typically 30 to 50% narrower than HSE06's, which may itself be too wide.", "With spin–orbit coupling a gap in r²SCAN is usually too narrow, so it needn't be nearer the real one than the gap without."], "values": {"formation_energy_eV_per_atom": -1.829, "energy_above_hull_meV_per_atom": 105, "cohesive_energy_eV_per_atom": 3.31, "band_gap_eV": 3.57, "gap_is_direct": false, "least_direct_gap_eV": 3.85, "density_g_per_cm3": 5.15, "volume_Å3_per_atom": 25.83, "magnetic_order": "none", "formation_energy_with_spin_orbit_eV_per_atom": -1.817, "band_gap_with_spin_orbit_eV": 3.32, "least_direct_gap_with_spin_orbit_eV": 3.5, "dimensions_of_bonding": 3, "is_polar": false, "nearest_neighbours_Å": {"Au–F": 1.98, "Rb–F": 2.78}, "neighbours": {"Rb": "6 F at 2.78 Å [RbF₆ octahedron, angles 78 to 102°]", "Au": "2 F at 1.98 Å (180° apart)", "F": "1 Au at 1.98 Å and 3 Rb at 2.78 Å"}, "lowest_mixture_of_other_formulas": [{"formula": "RbAuF4", "space_group": "I4/mcm", "share_of_atoms": 0.5, "formation_energy_eV_per_atom": -1.954, "structure_is_from": "the Materials Project"}, {"formula": "RbF", "space_group": "Fm-3m", "share_of_atoms": 0.333, "formation_energy_eV_per_atom": -2.87, "structure_is_from": "the Materials Project"}, {"formula": "Au", "share_of_atoms": 0.167}], "energy_above_that_mixture_meV_per_atom": 105}, "structure": {"cell": {"a": 4.305, "c": 12.879}, "sites": [["Rb", "2a", 0, 0, 0], ["Au", "2c", "1/3", "2/3", 0.25], ["F", "4f", "1/3", "2/3", 0.0963]], "relaxed_in": "r²SCAN", "before_relaxation": {"source": "a calculated one from the Alexandria database", "space_group": "P6_3/mmc", "cell": {"a": 4.331, "c": 13.34}, "sites": [["Rb", "2a", 0, 0, 0], ["Au", "2c", "1/3", "2/3", 0.25], ["F", "4f", "1/3", "2/3", 0.0986]]}}, "notes_on_the_results": {"notes": ["No moments survive from a start with parallel spins.", "The band gap is indirect, from H to Γ. The least direct gap lies at Γ."]}, "run_times": {"relaxation_and_ground_state": ["The learned potential PET-MAD, first guess at the structure, which DFT may not use (8 atoms): 13 s on 4 vCPUs (AMD EPYC).", "Our DFT code, r²SCAN single point, 3 runs (8 atoms): from 6 s (50 k-points) to 12 s (54 k-points, spin-polarised) on 4 vCPUs (Intel Xeon), summing to 26 s.", "Our DFT code, r²SCAN relaxation (8 atoms, 54 k-points, 4 steps): 8 s on 4 vCPUs (Intel Xeon).", "Our DFT code, r²SCAN single point with band energies, 3 runs (8 atoms, 54 k-points): from 7 s (bands at 12 k-points) to 10 s (bands at 49 k-points) on 4 vCPUs (Intel Xeon), summing to 25 s.", "Our DFT code, r²SCAN+SOC single point with band energies (8 atoms, 50 k-points, bands at 9 k-points): 13 s on 4 vCPUs (Intel Xeon).", "Our DFT code, r²SCAN+SOC single point with band energies (8 atoms, 50 k-points, with a search for the band edges over many further k-points): 5 s on 16 vCPUs (Intel Xeon).", "Together these used 7.0 vCPU-minutes."]}}